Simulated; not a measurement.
{"formula": "TbNi4P2", "space_group": "P4_2/mnm", "property": "plasma frequency and Fermi velocity", "method": {"name": "r²SCAN", "program": "Our DFT code and BoltzTraP2 26.3.1", "known_error": "In our tests on 28 metals, its plasma frequencies missed the measured ones by 13% in the median and were mostly too high, most of all in the magnets Fe and FeSn, at 1.7 and 2.6 times the measured."}, "notes": ["BoltzTraP2 interpolated the bands from 1855 irreducible k-points. The sums over the Fermi surface are at 300 K, without spin–orbit coupling. The plasma frequency is Drude's, unscreened. All electrons are taken to have one mean free path λ, which isn't calculated. Correlations that make electrons heavier are left out.", "The remaining notes are on the crystal's structure and ground state.", "Tb is calculated as trivalent, with its 4f electrons held in the core, so their moment and levels are left out. Its PAW file is pslibrary's, regenerated with an added f projector that was set by agreement with VASP."], "structure": {"cell": {"a": 7.072, "c": 3.571}, "sites": [["Tb", "2a", 0, 0, 0], ["Ni", "8i", 0.163, 0.5843, 0], ["P", "4f", 0.2792, 0.2792, 0]], "relaxed_in": "r²SCAN", "starting_structure": "a calculated one from the Materials Project"}, "values": {"plasma_frequency_eV": 2.71, "rms_fermi_velocity_1e5_m_per_s": 2.22, "resistivity_times_mean_free_path_1e-16_ohm_m2": 16.6, "lowest_plasma_frequency_eV": 2.48, "highest_plasma_frequency_eV": 3.11, "resistivity_times_mean_free_path_along_best_axis_1e-16_ohm_m2": 13.0, "resistivity_times_mean_free_path_along_worst_axis_1e-16_ohm_m2": 19.2}, "ground_state": {"method": "r²SCAN", "program": "our DFT code", "energy_above_hull_meV_per_atom": 12, "magnetic_order_without_4f_moments": "none"}, "notes_on_the_results": {"notes": ["The plasma frequency is 2.48 eV in the ab plane and 3.11 along c, with a root mean square of 2.71. On their own k-mesh, these sums have 0.72 states per eV and atom at the Fermi level.", "The resistivity times λ is 19.2 × 10⁻¹⁶ Ω m² in the ab plane and 13.0 along c, with a harmonic mean of 16.6."]}, "run_times": {"this_property": ["Our DFT code, r²SCAN single point with band energies (14 atoms, 252 k-points, bands at 54 k-points): 30 s on 4 vCPUs (AMD EPYC).", "Our DFT code, r²SCAN single point with band energies, 10 runs (14 atoms, 252 k-points): from 17 s (bands at 285 k-points) to 28 s (bands at 618 k-points) on 16 vCPUs, summing to 3.8 min.", "BoltzTraP2, band interpolation and Boltzmann transport, 5 runs (14 atoms, 8 bands): from 3 s (54 irreducible k-points) to 24 s (1,855 irreducible k-points) on 4 vCPUs, summing to 40 s.", "Together these used 65 vCPU-minutes."]}}